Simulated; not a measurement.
{"formula": "Ti3Si", "space_group": "I4/mmm", "property": "optical response and colour of a metal", "method": {"name": "r²SCAN", "program": "dft", "known_error": "In our tests on 21 metals, its reflectance near 633 nm missed the measured one by 4 percentage points in the median, but by 19 to 28 in copper, TiN and AuAl₂, and in an earlier test by 38 in VN."}, "notes": ["The spectrum is that of independent particles, without local fields or spin–orbit coupling. The free electrons' damping isn't calculated, but taken as 0.1 eV. The transitions between bands are smeared by 0.1 eV, and their lifetimes, which would smooth peaks and dips, are left out.", "A reflectance is a flat surface's at normal incidence, and the colour is that of its mirror reflection in daylight. They and ε are means over polarisations. The film is free-standing and has that mean ε, and the sunlight is AM1.5G. The sphere is far smaller than the wavelength, and a value for a range is a mean over photon energy. The dip is the lowest clear local minimum from 390 to 750 nm, and its place is only rough.", "The lowest plasmon is taken as the first energy at which ε₁ rises through zero with an ε₂ under 2, or under 5 if that zero is sharp. The strongest peak of energy loss can lie far higher. Over 8 eV ε₁ often grazes zero, so the plasmon can be many eV wide, and another zero could have counted. Its energy hasn't been tested against measurement."], "structure": {"cell": {"a": 3.84, "c": 8.476}, "sites": [["Ti", "2a", 0, 0, 0], ["Ti", "4d", 0, 0.5, 0.25], ["Si", "2b", 0, 0, 0.5]], "relaxed_in": "r²SCAN", "starting_structure": "a calculated one from the Open Quantum Materials Database"}, "values": {"unscreened_plasma_energy_of_free_electrons_eV": 3.63, "least_unscreened_plasma_energy_over_polarisations_eV": 3.07, "polarisation_of_plasmon_and_onset": "across c", "lowest_plasmon_eV": 17.51, "interband_onset_eV": null, "reflectance_percent": {"450 nm": 55, "550 nm": 54, "633 nm": 53, "650 nm": 54}, "permittivity_at_633_nm": {"ε1": 1.3, "ε2": 21}, "dip_in_reflectance": {"wavelength_nm": 600, "reflectance_percent": 52}, "interband_ε2": {"0.5 eV": 71, "0.75 eV": 64, "1 eV": 44, "1.25 eV": 31, "1.5 eV": 23, "2 eV": 20, "3 eV": 14, "5 eV": 8.5}, "colour_CIELAB": {"L*": 78, "a*": -1, "b*": -1, "C*": 2}, "sunlight_absorbed_by_an_opaque_piece_percent": 41, "daylight_through_a_10_nm_film_percent": 21, "width_of_hyperbolic_range_eV": 0.0, "absorption_of_a_small_sphere_in_water_um2_per_um3": {"400 to 700 nm": 14, "700 to 1350 nm": 5.2}, "mean_interband_ε2_from_800_to_2500_nm": 46}, "ground_state": {"method": "r²SCAN", "program": "dft", "energy_above_hull_meV_per_atom": 100, "magnetic_order": "none"}, "notes_on_the_results": {"notes": ["The free electrons' plasma energy is 3.63 eV (3.9 across c and 3.1 along c). The plasmon is given for light polarised across c, where the crystal conducts best. That polarisation's ε₁ first rises through zero at 1.67 eV, but with an ε₂ of 20 that is too damped to count as a plasmon. The lowest zero that is sharp, or has little loss, is the plasmon at 17.51 eV. By axis, the lowest plasmons are: none under 8 eV (a zero at 1.67 eV is too damped) across c and 6.45 eV (a zero at 0.37 eV is too damped) along c.", "Up to 8 eV, the mean ε₂ of the transitions between bands has a local peak of 8.6 at 7.0 eV. For light polarised across c, the ε₂ of the transitions between bands is already over 1 at 0.3 eV, the lowest energy that is looked at, so no onset is given. A clear window, in which it stays under 1 just above the plasmon, is looked for only where the plasmon lies under 5 eV.", "The absorption of a small sphere of it in water has no strong, clear peak between 0.5 and 5 eV, but rises to 63 μm² per μm³ by 5 eV. The sphere's plasmon needs ε₁ near −3.5 and a small ε₂.", "From 4.03 eV to 4.79 eV, ε₁ is negative for one polarisation and positive for another, and that is the widest of several such stretches. But to count as hyperbolic it has to be larger in size than ε₂ in both, and no such range is 0.05 eV wide. Within that stretch it comes nearest at 4.42 eV, where ε is −5.1 + 11i across c and 4.9 + 10i along c.", "The remaining notes are on the crystal's structure and ground state.", "Another structure of this formula, one from the Materials Project in space group P4_2/n, lies 91 meV per atom below the crystal."]}, "run_times": {"this_property": ["r²SCAN single point with independent-particle optics (4 atoms, 972 k-points, 486-point k-mesh for the optics, 57 bands, k·p interpolation between the k-points): 17 s on 4 vCPUs (Intel Xeon)."]}}